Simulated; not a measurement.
{"formula": "Ti2TaZn", "space_group": "P4/mmm", "property": "optical response and colour of a metal", "method": {"name": "r²SCAN", "program": "dft", "known_error": "In our tests on 21 metals, its reflectance near 633 nm missed the measured one by 4 percentage points in the median, but by 19 to 28 in copper, TiN and AuAl₂, and in an earlier test by 38 in VN."}, "notes": ["The spectrum is that of independent particles, without local fields or spin–orbit coupling. The free electrons' damping isn't calculated, but taken as 0.1 eV. The transitions between bands are smeared by 0.1 eV, and their lifetimes, which would smooth peaks and dips, are left out.", "A reflectance is a flat surface's at normal incidence, and the colour is that of its mirror reflection in daylight. They and ε are means over polarisations. The film is free-standing and has that mean ε, and the sunlight is AM1.5G. The sphere is far smaller than the wavelength, and a value for a range is a mean over photon energy. The dip is the lowest clear local minimum from 390 to 750 nm, and its place is only rough.", "These are the figures of the magnetic order that is given, and can change much with that order. The plasma energy and colour can be far off if the moments are false.", "The lowest plasmon is taken as the first energy at which ε₁ rises through zero with an ε₂ under 2, or under 5 if that zero is sharp. The strongest peak of energy loss can lie far higher. Over 8 eV ε₁ often grazes zero, so the plasmon can be many eV wide, and another zero could have counted. Its energy hasn't been tested against measurement.", "The remaining notes are on the crystal's structure and ground state.", "r²SCAN can give a metal moments that are too large, or that the real one lacks, and can choose the wrong order."], "structure": {"cell": {"a": 3.29, "c": 6.203}, "sites": [["Ti", "2g", 0, 0, 0.2535], ["Ta", "1c", 0.5, 0.5, 0], ["Zn", "1d", 0.5, 0.5, 0.5]], "relaxed_in": "r²SCAN", "starting_structure": "a calculated one from the Alexandria database"}, "values": {"unscreened_plasma_energy_of_free_electrons_eV": 3.07, "least_unscreened_plasma_energy_over_polarisations_eV": 1.64, "polarisation_of_plasmon_and_onset": "across c", "lowest_plasmon_eV": 14.64, "interband_onset_eV": null, "reflectance_percent": {"450 nm": 53, "550 nm": 53, "633 nm": 51, "650 nm": 51}, "permittivity_at_633_nm": {"ε1": 6.4, "ε2": 21}, "dip_in_reflectance": {"wavelength_nm": 740, "reflectance_percent": 50}, "interband_ε2": {"0.5 eV": 50, "0.75 eV": 40, "1 eV": 41, "1.25 eV": 31, "1.5 eV": 19, "2 eV": 21, "3 eV": 14, "5 eV": 9.5}, "colour_CIELAB": {"L*": 78, "a*": -1, "b*": 0, "C*": 1}, "sunlight_absorbed_by_an_opaque_piece_percent": 45, "daylight_through_a_10_nm_film_percent": 20, "width_of_hyperbolic_range_eV": 0.0, "absorption_of_a_small_sphere_in_water_um2_per_um3": {"400 to 700 nm": 13, "700 to 1350 nm": 5.3}, "mean_interband_ε2_from_800_to_2500_nm": 36}, "ground_state": {"method": "r²SCAN", "program": "dft", "energy_above_hull_meV_per_atom": 41, "magnetic_order": "antiferromagnetic"}, "notes_on_the_results": {"notes": ["The free electrons' plasma energy is 3.07 eV (3.6 across c and 1.6 along c). The plasmon is given for light polarised across c, where the crystal conducts best. That polarisation's ε₁ first rises through zero at 0.69 eV, but with an ε₂ of 41 that is too damped to count as a plasmon. The lowest zero that is sharp, or has little loss, is the plasmon at 14.64 eV.", "For light polarised across c, the ε₂ of the transitions between bands is already over 1 at 0.3 eV, the lowest energy that is looked at, so no onset is given. A clear window, in which it stays under 1 just above the plasmon, is looked for only where the plasmon lies under 5 eV.", "At 633 nm, depending on the polarisation, it reflects 52% across c and 49% along c, a contrast of 4 points by the unrounded values.", "The absorption of a small sphere of it in water has no strong, clear peak between 0.5 and 5 eV, but rises to 55 μm² per μm³ by 5 eV. The sphere's plasmon needs ε₁ near −3.5 and a small ε₂.", "From 0.3 eV, the lowest energy that is looked at, to 0.68 eV, ε₁ is negative for one polarisation and positive for another, and that is the widest of several such stretches. But to count as hyperbolic it has to be larger in size than ε₂ in both, and no such range is 0.05 eV wide. Within that stretch it comes nearest at 0.44 eV, where ε is −21 + 55i across c and 26 + 64i along c."]}, "run_times": {"this_property": ["r²SCAN single point with independent-particle optics (8 atoms, 1,728 k-points, 121 bands, k·p interpolation between the k-points, spin-polarised): 67 s on 16 vCPUs (AMD EPYC)."]}}